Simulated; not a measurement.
{"formula": "Ba(AsF6)F", "space_group": "P-1", "property": "point defect", "of": {"defect": "Y on Ba's site"}, "method": {"name": "r²SCAN supercell at one k-point, searched from several starting structures in PBEsol, corrected for its size, and set against HSE06's band edges", "program": "VASP 6.6.1, with our DFT code for the band edges and the permittivity, and pydefect 0.10.1 for the correction"}, "notes": ["Charges from +1 to −1 were calculated, in a supercell of 90 atoms whose images lie 10.9 Å apart. There, at one mean-value k-point, away from Γ, VASP relaxed twelve defect structures with PBEsol, and then, with r²SCAN, the best at each charge that the defect held. A relaxation stops, often at its first step in the second functional, once it is predicted to gain under 4 meV more in the first or 8 meV in the second, and that gain is counted. One that runs out of steps may have up to 50 meV left. The size correction (after Kumagai and Oba) uses a static permittivity of 6.8 to 8.1 by axis.", "This Y has its usual valence at a charge of +1, so at −1 the last electrons may be trapped on the host's atoms beside it. Only the nearest neighbours are listed, so longer bonds may be left out. Where Y has a partly filled d shell, its levels are less sure, since r²SCAN misplaces such a shell. HSE06 often makes so wide a gap too narrow, by a few tenths of an eV or, in the widest, by over 2 eV, so levels may lie further from one edge or both than is given, and one just inside the true gap may be missed. The edges' error also passes into the formation energies of charged states, and of those with a shallow or localised carrier.", "The remaining notes are on the crystal's structure and ground state.", "The gap of a halide in r²SCAN is typically 25 to 35% too narrow, by our tests."], "structure": {"cell": {"a": 4.75, "b": 7.469, "c": 7.633, "alpha": 106.83, "beta": 102.17, "gamma": 90.23}, "sites": [["Ba", "2i", 0.1691, 0.3368, 0.2783], ["As", "2i", 0.3543, 0.1872, 0.7902], ["F", "2i", 0.0882, 0.0642, 0.846], ["F", "2i", 0.1305, 0.1816, 0.5783], ["F", "2i", 0.212, 0.3956, 0.9007], ["F", "2i", 0.2851, 0.5809, 0.5994], ["F", "2i", 0.3776, 0.6884, 0.2565], ["F", "2i", 0.4258, 0.7995, 0.9905], ["F", "2i", 0.4899, 0.977, 0.6895]], "relaxed_in": "r²SCAN", "starting_structure": "a guess, made by putting other elements into another crystal's structure, and relaxing or resizing it with learned potentials"}, "values": {"host_band_gap_eV": 6.39, "stable_charges": [1, -1], "transition_levels": [{"charges": "+1/-1", "above_valence_band_eV": 3.96, "below_conduction_band_eV": 2.43}], "formation_energy_with_fermi_level_at_valence_band_top_eV": {"+1": -2.18, "0": 2.34, "-1": 5.73}, "formation_energy_with_fermi_level_in_mid_gap_eV": 1.01, "growth_for_these_energies": {"favours_the_defect": "most", "chemical_potentials_from_elements_at_0_K_eV": {"Y": -11.06, "Ba": -8.61}, "in_equilibrium_with": ["solid YF₃ from the Materials Project", "solid Ba(AsF₃)(AsF₆)₂ (structure by analogy)"]}}, "ground_state": {"method": "r²SCAN", "program": "our DFT code", "energy_above_hull_meV_per_atom": 0, "magnetic_order": "none"}, "notes_on_the_results": {"notes": ["Aligned by the mean electrostatic potential, HSE06's valence-band top lies 0.99 eV below r²SCAN's, and its conduction-band bottom 0.62 eV above r²SCAN's, whose gap is 4.77 eV with the supercell's settings. Unless it is said below, a deep level stays put while those edges move, so its depth changes by that edge's shift.", "The level (+1/−1) takes more than one electron at once (negative U), and there the charge 0 lies 0.56 eV higher.", "At a charge of +1, it has 8 F at 2.13 to 2.87 Å, where Ba had 10 F at 2.54 to 3.09 Å (of which 2 F are now 3.69 to 3.73 Å away), and lies 0.6 Å off the site, and one F atom has moved 0.8 Å towards the defect's site. At a charge of −1, it has 7 F at 2.15 to 2.86 Å, where Ba had 10 F at 2.54 to 3.09 Å (of which 5 F are now 3.38 to 4.22 Å away), and lies 1.2 Å off the site, and one F atom has moved 0.8 Å towards the defect's site.", "F₂ is taken as no richer than at 1000 K and 1 bar, and all else is at 0 K. With the Fermi level less than 2.18 eV above the valence-band top, or less than 0.66 eV below the conduction-band bottom, its energy is below zero, so it would form until it had pushed the Fermi level back."], "on_the_method": {"known_error": "Twenty donors' levels were 0.15 eV from measured ones on average, but the seven deeper than 0.1 eV were 0.4 off and the worst 1.4; formation energies were 0.5 eV off for Schottky and Frenkel pairs, nearly all in halides, and a like calculation of neutral oxygen vacancies was 0.8 eV off."}}, "run_times": {"this_property": ["Our DFT code, r²SCAN single point (18 atoms, 45 k-points): 18 s on 4 vCPUs (AMD EPYC).", "Our DFT code, HSE06 single point with band energies (18 atoms, 24 k-points, bands at 3 k-points): 83 s on 16 vCPUs (AMD EPYC).", "Our DFT code, r²SCAN single point with band energies (18 atoms, 72 k-points, bands at 4 k-points): 8 s on 16 vCPUs (AMD EPYC).", "Our DFT code, r²SCAN DFPT Γ-point phonons, permittivity and Born charges with their ground state (18 atoms, 45 k-points, further k-points of its own for the field's response): 59 s on 16 vCPUs (AMD EPYC).", "pydefect, finite-size charge corrections, 10 runs: 2 to 3 s each on 4 vCPUs (AMD EPYC), summing to 25 s.", "Its runs, timed or not, include those on the perfect crystal, and any on an element, but not those behind its hull of competing phases."]}}